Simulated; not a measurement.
{"formula": "Sc2Mn3Ni", "space_group": "C2/m", "property": "electric field gradients and quadrupole couplings", "method": {"name": "r²SCAN", "program": "our DFT code", "known_error": "In our tests on 74 crystals, none a known magnet or with a U, 83 quadrupole couplings lay typically 10% from the measured ones, but small ones can be far off, and in four salts with nearly degenerate d orbitals Fe's Mössbauer splittings were mostly 1.6 to 3 times too large."}, "notes": ["The gradients are for atoms at rest. Vzz is the tensor's principal value of largest size. A coupling is the size of eQVzz/h, for the isotope's tabulated quadrupole moment Q (Stone, IAEA, INDC(NDS)-0833, 2021). A site's number counts its element's sites in the structure's order.", "The gradient at Ni is less sure than the known error says. In our repeats of gradients over 0.3 × 10²¹ V/m² that passed our other checks, our DFT code's and VASP's sizes differed by over a quarter at 17 of 48 sites of Ni and 12 of 44 of Ir, against 4% of all others.", "The gradients are those of the magnetic state, whose order, uneven filling of the orbitals or slight distortion can give a site a gradient or an asymmetry that the structure's symmetry forbids. Where it makes a site's atoms differ, the largest is given. An NQR line leaves out the hyperfine field of that order, which would split it.", "The remaining notes are on the crystal's structure and ground state.", "A non-collinear magnetic order, of which none was calculated, may be lower.", "r²SCAN can give a metal moments that are too large, or that the real one lacks, and can choose the wrong order.", "r²SCAN's large moments on Mn made several metals' volumes over 5% too large in our tests."], "caution": "Some of these results are doubtful; see the notes after them.", "values": {"sites": {"Sc": {"Vzz_1e21_V_per_m2": -1.32, "asymmetry": 0.28, "Vzz_axis": "at 80° to its shortest bond (to Ni)", "isotope": "45Sc", "quadrupole_coupling_size_MHz": 7.05, "highest_NQR_line_MHz": 1.5}, "Mn1": {"Vzz_1e21_V_per_m2": -1.48, "asymmetry": 0.05, "isotope": "55Mn", "quadrupole_coupling_size_MHz": 11.8, "highest_NQR_line_MHz": 3.55}, "Mn2": {"Vzz_1e21_V_per_m2": -2.3, "asymmetry": 0.3, "isotope": "55Mn", "quadrupole_coupling_size_MHz": 18.3, "highest_NQR_line_MHz": 5.41}, "Ni": {"Vzz_1e21_V_per_m2": 1.88, "asymmetry": 0.83, "isotope": "61Ni", "quadrupole_coupling_size_MHz": 7.38, "highest_NQR_line_MHz": 4.09}}}, "structure": {"cell": {"a": 8.989, "b": 5.065, "c": 5.122, "beta": 124.77}, "sites": [["Sc", "4i", 0.375, 0, 0.6223], ["Mn", "2a", 0, 0, 0], ["Mn", "4e", 0.25, 0.25, 0], ["Ni", "2c", 0, 0, 0.5]], "relaxed_in": "r²SCAN", "starting_structure": "a calculated one from the Alexandria database"}, "ground_state": {"method": "r²SCAN", "program": "our DFT code", "energy_above_hull_meV_per_atom": 20, "magnetic_order": "antiferromagnetic"}, "notes_on_the_results": {"notes": ["At Mn1, Mn2 and Ni, a coarser mesh of k-points may change the gradient by up to a quarter, or by 0.04 × 10²¹ V/m² where it is small.", "Where the asymmetry is near 1, Vzz's sign and axis say little.", "The remaining notes are on the crystal's structure and ground state.", "In its magnetic order, a distortion shifts atoms by up to 0.08 Å, which is averaged out in the structure that is given."]}, "run_times": {"this_property": ["Our DFT code, r²SCAN single point with electric field gradients, 2 runs (12 atoms, spin-polarised): 62 s (480 k-points) and 1.7 min (972 k-points) on 16 vCPUs (AMD EPYC)."]}}